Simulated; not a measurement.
{"formula": "CaAgScS3", "space_group": "P2_1/m", "property": "point defect", "of": {"defect": "Zr on Sc's site"}, "method": {"name": "HSE06 supercell at one k-point, with the atoms held where r²SCAN left them after a search in PBEsol, and corrected for its size", "program": "VASP 6.6.1, with our DFT code for the band gap and the permittivities, and pydefect 0.10.1 for the correction"}, "notes": ["Charges from +1 to −1 were calculated, in a supercell of 48 atoms whose images lie 10.0 Å apart. There, at one mean-value k-point, away from Γ, VASP relaxed ten defect structures with PBEsol, and then, with r²SCAN, the best at each charge that the defect held. A relaxation stops, often at its first step in the second functional, once it is predicted to gain under 4 meV more in the first or 8 meV in the second, and that gain is counted. One that runs out of steps may have up to 50 meV left. The size correction (after Kumagai and Oba) uses a static permittivity of 16 to 30 by axis.", "Only the nearest neighbours are listed, so longer bonds may be left out.", "The remaining notes are on the crystal's structure and ground state.", "r²SCAN puts Cu's and Ag's filled d levels too high, so such a compound's gap is typically 0.6 to 1.1 eV too narrow, and can close."], "caution": "Some of these results are doubtful; see the notes after them.", "values": {"host_band_gap_eV": 1.56, "stable_charges": [1, 0], "transition_levels": [{"charges": "+1/0", "above_valence_band_eV": 1.53, "below_conduction_band_eV": 0.03}]}, "structure": {"cell": {"a": 7.275, "b": 3.821, "c": 9.247, "beta": 106.5}, "sites": [["Ag", "2e", 0.112, 0.25, 0.0909], ["Ca", "2e", 0.26, 0.25, 0.7899], ["Sc", "2e", 0.6886, 0.25, 0.6536], ["S", "2e", 0.0659, 0.25, 0.3445], ["S", "2e", 0.567, 0.25, 0.3654], ["S", "2e", 0.6905, 0.25, 0.9583]], "relaxed_in": "r²SCAN", "starting_structure": "a calculated one from the Open Quantum Materials Database"}, "ground_state": {"method": "r²SCAN", "program": "our DFT code", "energy_above_hull_meV_per_atom": 80, "magnetic_order": "none"}, "notes_on_the_results": {"notes": ["VASP then ran HSE06 on three of the defect's structures and on the perfect cell, with the atoms held. Those are the states that were stable in r²SCAN or might become so, with any other spin that lay lowest in PBEsol but that neither of the two could hold, and the hybrid hasn't tested any other charge. The valence-band top is the perfect cell's highest level, moved by r²SCAN's step from its k-point to the true top, and the gap of 1.6 eV is HSE06's by our DFT code.", "As the Fermi level rises through the gap, the defect's charge goes from +1 to 0. (+1/0) lies 1.53 eV above the valence-band top and 0.03 eV below the conduction-band bottom. No negative state was found to be stable in the gap (though the crossing (0/−1) lies only 0.32 eV inside the conduction band).", "Counting from the valence-band top, the study from r²SCAN's energies, in the same gap, has (+1/0) shallow, about 0.018 eV from the conduction-band bottom by a hydrogen-like model.", "At a charge of +1, it has 6 S at 2.57 to 2.66 Å and 2 Ag at 3.04 Å, where Sc had 6 S at 2.56 to 2.81 Å and 2 Ag at 3.06 Å. At a charge of 0, with one unpaired electron and 60% of the atoms' spin on one Zr, it has 6 S at 2.61 to 2.67 Å and 2 Ag at 3.05 Å, where Sc had 6 S at 2.56 to 2.81 Å and 2 Ag at 3.06 Å.", "Where Zr has a partly filled d or f shell, its levels are less sure, since its structures and spins come from semilocal functionals, and a hybrid too can misplace such a shell. At a charge of −1 the extra electrons spread widely from each of the search's usual starting structures that settled in PBEsol, whose conduction band lies too low. So four distorted starting structures were relaxed again at a k-point where that band lies 0.39 eV higher. None gave a settled structure with those electrons localised in the gap. A DX centre isn't ruled out."], "on_the_method": {"known_error": "Twenty donors' levels were 0.13 eV from measured ones on average, but the eight deeper than 0.1 eV were 0.3 off and the worst 1.2."}}, "run_times": {"this_property": ["Our DFT code, r²SCAN single point (12 atoms, 36 k-points): 8 s on 4 vCPUs (AMD EPYC).", "Our DFT code, HSE06 single point with band energies (12 atoms, 70 k-points, bands at 2 k-points): 2.1 min on 16 vCPUs (AMD EPYC).", "Our DFT code, r²SCAN single point with band energies (12 atoms, 80 k-points, bands at 4 k-points): 8 s on 4 vCPUs (AMD EPYC).", "Our DFT code, r²SCAN DFPT Γ-point phonons, permittivity and Born charges with their ground state (12 atoms, 96 k-points, further k-points of its own for the field's response): 1.7 min on 16 vCPUs (AMD EPYC).", "pydefect, finite-size charge corrections, 12 runs: 2 to 3 s each on 4 vCPUs (AMD EPYC), summing to 32 s.", "Its runs, timed or not, include those on the perfect crystal, and the semilocal search for the defect's structures."]}}